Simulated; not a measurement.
{"formula": "InAsSe3", "space_group": "Cmc2_1", "property": "point defect", "of": {"defect": "Mg on In's site"}, "method": {"name": "r²SCAN+rVV10 supercell at one k-point, searched from several starting structures in PBEsol, corrected for its size, and set against HSE06's band edges", "program": "VASP 6.6.1, with our DFT code for the band edges and the permittivity, and pydefect 0.10.1 for the correction", "known_error": "Twenty-four acceptors' levels were 0.26 eV from measured ones on average, and mostly too deep; formation energies were 0.5 eV off for Schottky and Frenkel pairs, nearly all in halides, and a like calculation of neutral oxygen vacancies was 0.8 eV off."}, "notes": ["Charges from +1 to −1 were calculated, in a supercell of 50 atoms whose images lie 10.1 Å apart. There, at one mean-value k-point, away from Γ, VASP relaxed nine defect structures with PBEsol, and then, with r²SCAN+rVV10, the best at each charge that the defect held. A relaxation stops, often at its first step in the second functional, once it is predicted to gain under 4 meV more in the first or 8 meV in the second, and that gain is counted. One that runs out of steps may have up to 50 meV left. The size correction (after Kumagai and Oba) uses a static permittivity of 11 to 65 by axis.", "Only the nearest neighbours are listed, so longer bonds may be left out."], "caution": "The crystal's structure or ground state is in some doubt; see the notes after the results.", "structure": {"cell": {"a": 3.855, "b": 19.414, "c": 6.598}, "sites": [["In", "4a", 0, 0.162, 0], ["As", "4a", 0, 0.3522, 0.0001], ["Se", "4a", 0, 0.0791, 0.3424], ["Se", "4a", 0, 0.2502, 0.6535], ["Se", "4a", 0, 0.4164, 0.3236]], "relaxed_in": "r²SCAN+rVV10", "starting_structure": "a calculated one from the Alexandria database"}, "values": {"host_band_gap_eV": 1.22, "stable_charges": [0, -1], "transition_levels": [{"charges": "0/-1", "above_valence_band_eV": 0.01, "below_conduction_band_eV": 1.21, "kind": "shallow acceptor"}], "formation_energy_with_fermi_level_at_valence_band_top_eV": {"+1": 1.24, "0": 0.72, "-1": 0.73}, "formation_energy_with_fermi_level_in_mid_gap_eV": 0.12, "growth_for_these_energies": {"favours_the_defect": "most", "chemical_potentials_from_elements_at_0_K_eV": {"Mg": -3.03, "In": -1.69}, "in_equilibrium_with": ["elemental Se", "solid In₂Se₃ (structure by analogy)", "solid MgIn₂Se₄ from the Materials Project"]}}, "ground_state": {"method": "r²SCAN+rVV10", "program": "our DFT code", "energy_above_hull_meV_per_atom": 4, "magnetic_order": "none"}, "notes_on_the_results": {"notes": ["Aligned by the mean electrostatic potential, HSE06's valence-band top lies 0.13 eV below r²SCAN+rVV10's, and its conduction-band bottom 0.14 eV above r²SCAN+rVV10's, whose gap is 0.95 eV with the supercell's settings. Unless it is said below, a deep level stays put while those edges move, so its depth changes by that edge's shift.", "The level (0/−1) is shallow: no deeper state of its hole was found by a search that began in PBEsol, and a hydrogen-like model with a calculated band mass of 0.56 free-electron masses binds it by roughly 0.01 eV. No positive state was found to be stable in the gap (though the crossing (+1/−1) lies only 0.25 eV inside the valence band).", "At a charge of −1, it has 6 Se at 2.68 to 2.80 Å, where In had 6 Se at 2.72 to 2.86 Å.", "At a charge of +1 it or the atoms near it can rearrange, but the best such structure that was found misses being stable by 0.52 eV where it comes nearest: it has 6 Se at 2.59 to 2.82 Å, where In had 6 Se at 2.72 to 2.86 Å, and 2 Se atoms have moved 0.7 to 0.8 Å off their sites, and two Se have formed a bond of 2.43 Å.", "These energies put the crystal 4 meV per atom above its competing phases of other formulas, which is within the functional's error, so it is taken as level with them, which narrows the chemical potentials' range or fixes them.", "With the Fermi level less than 0.49 eV below the conduction-band bottom its energy is below zero, so it would form until it had pushed the Fermi level back.", "The remaining notes are on the crystal's structure and ground state.", "The crystal's relaxation moved far from the starting structure.", "At its size, the gap in r²SCAN+rVV10 is typically 20 to 40% too narrow, by our tests, and can be under half the real one."]}, "run_times": {"this_property": ["Our DFT code, r²SCAN single point, 2 runs (10 atoms): 11 s (36 k-points) and 25 s (144 k-points) on 4 vCPUs (AMD EPYC).", "Our DFT code, r²SCAN single point with band energies, 3 runs (10 atoms, 36 k-points): from 12 s (bands at 35 k-points) to 18 s (bands at 66 k-points) on 4 vCPUs (AMD EPYC), summing to 42 s.", "Our DFT code, HSE06 single point with band energies (10 atoms, 80 k-points, bands at 6 k-points): 5.1 min on 16 vCPUs (Intel Xeon).", "Our DFT code, r²SCAN single point with band energies (10 atoms, 135 k-points, bands at 4 k-points): 14 s on 4 vCPUs (Intel Xeon).", "Our DFT code, r²SCAN DFPT Γ-point phonons, permittivity and Born charges with their ground state (10 atoms, 135 k-points, 600-point k-mesh for the density and further k-points of its own for the field's response): 2.2 min on 16 vCPUs (Intel Xeon).", "pydefect, finite-size charge corrections, 8 runs: 2 to 3 s each on 4 vCPUs (AMD EPYC), summing to 21 s.", "Its runs, timed or not, include those on the perfect crystal, and any on an element, but not those behind its hull of competing phases."]}}